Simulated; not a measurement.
{"formula": "Rb3Sb2Br9", "space_group": "P-3m1", "property": "an insulator's quasiparticle gap, as photoemission measures it", "method": {"name": "a repeat of G₀W₀, starting from the crystal as relaxed in r²SCAN+rVV10", "program": "VASP 6.6.1", "settings": {"start": "r²SCAN"}, "as_run": ["VASP couldn't repeat G₀W₀ from r²SCAN. Its runs for the basis gave no result. The electrons did not reach self-consistency."], "the_first_calculation_in_general": "One step of many-body perturbation theory corrects a starting functional's band edges for screened exchange and correlation. Excitons, phonons and spin–orbit coupling, which usually lower absorption edges, are left out. Started from r²SCAN it averaged 0.1 eV above 24 simple solids' measured gaps, and started from HSE06 0.3, scattering by 0.2. From r²SCAN, shallow filled d levels left gaps too narrow, by 1.4 eV in CuCl and 0.5 in ZnO, probably partly because our basis is incomplete. Our DFT code calculates the quasiparticle levels. Our own scripts extrapolate them in plane waves and k-points, interpolate the corrections onto the crystal's denser bands, and for heavy atoms may estimate spin–orbit coupling from its effect in r²SCAN."}, "structure": {"cell": {"a": 7.736, "c": 9.597}, "sites": [["Rb", "1a", 0, 0, 0], ["Rb", "2d", "1/3", "2/3", 0.3329], ["Sb", "2d", "1/3", "2/3", 0.8072], ["Br", "3e", 0.5, 0, 0], ["Br", "6i", 0.1658, 0.8342, 0.6582]], "relaxed_in": "r²SCAN+rVV10", "starting_structure": "a calculated one from the Materials Project"}, "values": {}, "notes_on_the_results": {"notes": ["VASP couldn't repeat G₀W₀ from r²SCAN. Its runs for the basis gave no result. The electrons did not reach self-consistency.", "On its main run's k-points VASP gives 2.79 eV and our DFT code 2.77. VASP's figure is set aside, since the two codes' PAW files differ in so small a basis."]}, "run_times": {"this_calculation": ["VASP, G₀W₀@r²SCAN quasiparticle energies with their ground state (14 atoms, 1 k-point, 1,280 bands, 100 eV screening cutoff): 12 min on 16 vCPUs (AMD EPYC).", "VASP, r²SCAN ground state for G₀W₀, with its SCF unconverged (14 atoms, 1 k-point): 23 min on 16 vCPUs (AMD EPYC).", "Together these used 9.4 vCPU-hours."]}}